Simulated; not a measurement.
{"formula": "LaGd2Mg3Ir3", "space_group": "Amm2", "property": "relaxed structure and formation energy", "method": {"name": "r²SCAN", "program": "our DFT code", "known_error": "On alloys and other crystals with few anions or none in our tests, it missed measured formation enthalpies by 0.05 eV per atom and volumes by 1.5% on average. Its competing phases and elements may have used any of our builds. Put on one zero, their energies agreed within 0.13 meV per atom in nine of ten, but about one magnetic run in fifty ended in another state."}, "notes": ["A learned potential took the relaxation's first steps, and DFT finished it. No distortion of lower symmetry was looked for, except any that an order of spins or orbitals brings, so the crystal may be unstable against one.", "The values with spin–orbit coupling rest on a further run, with no atom moved and the spins started along c. All the others leave it out. In our tests on six compounds, our DFT code and VASP differed by 0.01 eV per atom on average in the coupling's effect on the formation energy.", "The hull is built from a list of measured and predicted phases of these elements, in the same method. Most of those were relaxed by a learned potential and then loosely by DFT, which in a few left the potential's cell as it was.", "In our tests the cohesive energies of 22 transition metals missed by 0.4 eV per atom on average, and a compound carries its elements' errors in proportion.", "The states at the Fermi level are averaged over about 0.1 eV.", "A label such as Mg1 counts that element's sites, in the structure's order.", "Our list of phases has no other structure of this formula, so none was compared.", "r²SCAN can choose the wrong magnetic order in a metal."], "caution": "Some of these results are doubtful; see the notes after them.", "values": {"formation_energy_eV_per_atom": -0.655, "energy_above_hull_meV_per_atom": 7, "cohesive_energy_eV_per_atom": 4.93, "band_gap_eV": 0.0, "states_at_fermi_level_per_eV_per_atom": 0.46, "unenhanced_sommerfeld_coefficient_mJ_per_K2_per_mol_of_atoms": 1.09, "density_g_per_cm3": 9.56, "volume_Å3_per_atom": 21.29, "magnetic_order": "antiferromagnetic", "kind_of_order_is_decided_in_this_method": false, "net_moment_μB_per_formula_unit": 0.0, "formation_energy_with_spin_orbit_eV_per_atom": -0.632, "band_gap_with_spin_orbit_eV": 0.0, "states_at_fermi_level_with_spin_orbit_per_eV_per_atom": 0.49, "dimensions_of_bonding": 3, "is_polar": true, "nearest_neighbours_Å": {"Mg–Ir": 2.67, "Gd–Ir": 2.98, "La–Ir": 3.04}, "neighbours": {"La": "5 Ir (4 at 3.04 and 1 at 3.10 Å), 6 Mg (2 at 3.27 and 4 at 3.38 Å) and 4 Gd (2 at 3.81 and 2 at 3.83 Å)", "Gd": "5 Ir (1 at 2.98, 2 at 2.99 and 2 at 3.04 Å), 6 Mg (2 at 3.27, 2 at 3.31 and 2 at 3.33 Å), 2 La at 3.81 and 3.83 Å and 2 Gd at 3.84 Å", "Mg1": "4 Ir (2 at 2.67 and 2 at 2.89 Å), 2 Mg at 3.03 Å, 2 La at 3.27 Å and 4 Gd at 3.33 Å", "Mg2": "4 Ir (2 at 2.73, 1 at 2.77 and 1 at 2.86 Å), 2 Mg at 3.03 and 3.08 Å, 4 Gd (2 at 3.27 and 2 at 3.31 Å) and 2 La at 3.38 Å", "Ir1": "6 Mg (2 at 2.67 and 4 at 2.73 Å), 2 Gd at 2.98 Å and 1 La at 3.10 Å", "Ir2": "3 Mg (1 at 2.77, 1 at 2.86 and 1 at 2.89 Å), 4 Gd (2 at 2.99 and 2 at 3.04 Å) and 2 La at 3.04 Å"}, "lowest_mixture_of_other_formulas": [{"formula": "GdMgIr", "space_group": "P-62m", "share_of_atoms": 0.667, "formation_energy_eV_per_atom": -0.665, "structure_is_from": "OQMD"}, {"formula": "LaMgIr", "space_group": "Pnma", "share_of_atoms": 0.333, "formation_energy_eV_per_atom": -0.655, "structure_is_from": "Alexandria"}], "energy_above_that_mixture_meV_per_atom": 7}, "structure": {"cell": {"a": 4.13, "b": 12.644, "c": 7.339}, "sites": [["La", "2a", 0, 0, 0], ["Gd", "4d", 0, 0.2057, 0.3791], ["Mg", "2b", 0.5, 0, 0.346], ["Mg", "4e", 0.5, 0.1219, 0.7011], ["Ir", "2a", 0, 0, 0.5774], ["Ir", "4e", 0.5, 0.1698, 0.0821]], "relaxed_in": "r²SCAN", "before_relaxation": {"source": "a calculated one from the Open Quantum Materials Database", "space_group": "Amm2", "cell": {"a": 4.119, "b": 12.726, "c": 7.391}, "sites": [["La", "2a", 0, 0, 0], ["Gd", "4d", 0, 0.2047, 0.3812], ["Mg", "2b", 0.5, 0, 0.3465], ["Mg", "4e", 0.5, 0.1226, 0.7033], ["Ir", "2a", 0, 0, 0.5792], ["Ir", "4e", 0.5, 0.1691, 0.0844]]}}, "notes_on_the_results": {"notes": ["The formation energy is relative to double hcp La, ferromagnetic hcp Gd, hcp Mg and fcc Ir.", "The magnetic order is undecided, since the lowest states are too close to rank with confidence."]}, "run_times": {"relaxation_and_ground_state": ["The learned potential PET-OMat, first guess at the structure, which DFT may not use (9 atoms): 7 s on 4 vCPUs (AMD EPYC).", "Our DFT code, r²SCAN single point, 4 runs (9 atoms, spin-polarised): from 10 s (54 k-points) to 17 s (250 k-points, light settings) on 4 vCPUs (AMD EPYC), summing to 57 s.", "Our DFT code, r²SCAN single point, 10 runs (spin-polarised): from 8 s (9 atoms, 180 k-points, light settings) to 33 s (18 atoms, 240 k-points) on 16 vCPUs (AMD EPYC), summing to 2.5 min.", "Our DFT code, r²SCAN relaxation (9 atoms, 180 k-points, spin-polarised, 5 steps): 14 s on 16 vCPUs (AMD EPYC).", "Our DFT code, r²SCAN single point with band energies (18 atoms, 240 k-points, bands at 108 k-points, spin-polarised): 65 s on 16 vCPUs (AMD EPYC).", "Our DFT code, r²SCAN single point with density of states (18 atoms, 48 k-points, 384-point k-mesh for the density of states, spin-polarised): 27 s on 16 vCPUs (AMD EPYC).", "Our DFT code, r²SCAN+SOC single point with density of states (18 atoms, 48 k-points, 384-point k-mesh for the density of states): 73 s on 16 vCPUs (AMD EPYC).", "Together these used 92 vCPU-minutes."]}}